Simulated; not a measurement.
{"formula": "PbMg3Br8", "space_group": "R-3m", "property": "effective masses", "method": {"name": "r²SCAN+rVV10 without spin–orbit coupling or phonons, as the bare bands' conductivity masses, averaged over each edge's carriers at 300 K", "program": "The DFT code and BoltzTraP2 26.3.1", "known_error": "Without spin–orbit coupling, masses in compounds of Tl, Pb, Bi, Po or At can be far off, and in our tests on two lead chalcogenides were about four times the measured ones or more."}, "notes": ["A carrier's mass is the harmonic mean over directions.", "The distance to the next band is the least at one k-point, among the states within 0.1 eV of the edge.", "Spin–orbit coupling on its heavy atoms can change the masses markedly.", "Coordinates of k are in the reciprocal axes of the conventional cell.", "The remaining notes are on the crystal's structure and ground state.", "Without spin–orbit coupling, the gap in r²SCAN+rVV10 of a halide of Tl or Pb is typically about 10% too narrow.", "With spin–orbit coupling a gap in r²SCAN+rVV10 is usually too narrow, so it needn't be nearer the real one than the gap without."], "caution": "Some of these results are doubtful; see the notes after them.", "structure": {"cell": {"a": 8.012, "c": 18.82}, "sites": [["Pb", "3a", 0, 0, 0], ["Mg", "9e", 0.5, 0, 0], ["Br", "6c", 0, 0, 0.2541], ["Br", "18h", 0.1513, 0.8487, 0.5851]], "relaxed_in": "r²SCAN+rVV10", "starting_structure": "a calculated one from the Alexandria database"}, "values": {"electron_mass_mₑ": 0.62, "electron_masses_by_direction_mₑ": {"in the ab plane": 0.42, "along c": 23}, "electron_density_of_states_mass_mₑ": 1.5, "effective_density_of_conduction_states_at_300_K_per_cm3": 4.8e+19, "conduction_bottom_at": "near k = (0, 0, 0.5)", "distance_to_the_next_conduction_band_eV": 0.16, "hole_mass_mₑ": 1.4, "hole_masses_by_direction_mₑ": {"in the ab plane": 1.0, "along c": 4.9}, "hole_density_of_states_mass_mₑ": 6.4, "effective_density_of_valence_states_at_300_K_per_cm3": 4e+20, "valence_top_at": "near k = (0.26, 0.41, 0.7)", "distance_to_the_next_valence_band_eV": 0.86}, "ground_state": {"method": "r²SCAN+rVV10", "program": "dft", "energy_above_hull_meV_per_atom": 46, "magnetic_order": "none"}, "notes_on_the_results": {"notes": ["The valence band comes within 0.02 eV of its top at a point near k = (0.22, 0.39, 1) too.", "With spin–orbit coupling the conduction bottom is at Γ, so the electrons' masses may differ from these.", "The remaining notes are on the crystal's structure and ground state.", "The crystal's relaxation began in space group C2/m with 12 atoms in the primitive cell, and ended within 0.03 Å of the higher symmetry of space group R-3m."]}, "run_times": {"this_property": ["r²SCAN+rVV10 single point with band energies, 5 runs (12 atoms, 3×3×3 k-mesh): from 11 s (bands at 48 k-points) to 31 s (bands at 320 k-points) on 16 vCPUs (Intel Xeon), summing to 98 s.", "r²SCAN+rVV10 single point with band energies (12 atoms, 3×3×3 k-mesh, bands at 2 k-points): 10 s on 4 vCPUs (Intel Xeon).", "BoltzTraP2, band interpolation and Boltzmann transport (12 atoms, 3 bands, 568 irreducible k-points): 5 s on 4 vCPUs (Intel Xeon).", "Together these used 27 vCPU-minutes."]}}